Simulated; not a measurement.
{"formula": "CeCo2P2", "space_group": "I4/mmm", "property": "Bader charges", "method": {"name": "r²SCAN, with Bader's analysis of the density", "program": "our DFT code", "known_error": "In our tests on over 100 crystals, our DFT code's and VASP's mean charges of an element differed by 0.01 e in the median, and by about 0.3 e at most, in perchlorates, where our DFT code's match a calculation with all the electrons."}, "notes": ["A Bader charge is not an oxidation state: in a salt it's usually smaller, and in an alloy it also counts how the atoms share the space.", "Our own script averages the atoms' charges, and gives any maximum of the density on a bond between two like atoms of a non-metal or metalloid to those atoms.", "Electrons between the atoms, as in an electride, count as an atom's unless the density has a maximum there.", "The remaining notes are on the crystal's structure and ground state.", "r²SCAN leaves the 4f electron of trivalent Ce at the Fermi level, which can make an insulator a metal. A partly filled 4f shell has several states in r²SCAN, and a calculation can end in one that is up to 0.1 eV per atom above the lowest.", "r²SCAN can give a metal moments that are too large, or that the real one lacks, and can choose the wrong order."], "caution": "The crystal's structure or ground state is in some doubt; see the notes after the results.", "values": {"mean_charges_e": {"Ce": 1.52, "Co": 0.05, "P": -0.81}, "mean_basin_volumes_Å3": {"Ce": 17.8, "Co": 11.1, "P": 15.8}}, "structure": {"cell": {"a": 3.901, "c": 9.407}, "sites": [["Ce", "2a", 0, 0, 0], ["Co", "4d", 0, 0.5, 0.25], ["P", "4e", 0, 0, 0.3693]], "relaxed_in": "r²SCAN", "starting_structure": "a calculated one from the Materials Project"}, "ground_state": {"method": "r²SCAN", "program": "our DFT code", "energy_above_hull_meV_per_atom": 0, "magnetic_order": "antiferromagnetic"}, "notes_on_the_results": {"notes": ["The remaining notes are on the crystal's structure and ground state.", "The ground state's bands, in r²SCAN, touch or overlap only slightly, and that functional can close a real gap."]}, "run_times": {"this_property": ["Our DFT code, r²SCAN single point with Bader charges (10 atoms, 600 k-points, spin-polarised): 2.5 min on 4 vCPUs (AMD EPYC)."]}}